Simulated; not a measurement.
{"step": "SiCl4* → SiCl3* + Cl*", "covered_by": "C6H6*, 3 in the cell, or 1.7 a nm²", "abbreviations": {"C6H6": "benzene, C6H6"}, "face": "C54-TiSi₂(111)", "about": "Part of a network of reactions for the thermal atomic layer deposition of TiSi2 on itself. The slab was cut from the crystal at rev-vdW-DF2's lattice (a = 4.805, b = 8.267, c = 8.541 Å), and is 6.9 Å thick, with its lowest 42% of atoms held and Si outermost. In rev-vdW-DF2 it had the lowest surface energy of 26 endings of 9 low-index faces that aren't polar, each in its smallest cell, at chemical potentials midway between those of the film's equilibria with its two neighbouring solids. In rev-vdW-DF2's tests of this slab with Cl, CO and an adatom, a finer k-mesh than the energies' moved an energy of adsorption by up to 0.01 eV (1.1%), a wider cell (where the site was the same) by 0.006 eV (0.5%), and more held layers by 0.04 eV (3.5%), where the percentages are of those energies' mean size. The film is taken to be this form of the crystal, though it may grow in another, or be amorphous.", "method": "Plane-wave PAW DFT in our DFT code. rev-vdW-DF2 made the structures and vibrations, from starts that learned potentials proposed, and r²SCAN+rVV10, optB88-vdW and RPBE are single points on those structures. optB88-vdW is close kin to rev-vdW-DF2, so their agreement shows little. RPBE has no dispersion, so it binds large fragments too weakly, to the slab and to each other. A star marks what is adsorbed. Energies are electronic, with no zero-point energy unless they say so. PET-MAD ran with D3 dispersion. The slab is Ti32Si64, with its lowest 40 atoms held, in a cell of 1.82 nm² by 25 Å, with a dipole correction. Its k-mesh is 2×2 shifted for structures and 2×2 shifted for energies, which are extrapolated from a Gaussian smearing of 0.2 eV. Each energy had a search for lower electronic states. rev-vdW-DF2's also tested for a magnet, and the other methods have spin only where it found one. In a bond or a structure the slab's atoms are marked (s) and the layer's (l), and z is from the slab's highest atom under the layer alone. Atoms count as bonded within 1.22 times the sum of their covalent radii plus 0.1 Å, and hollows of different stacking aren't told apart. Wavenumbers are with the slab held still, so by the reduced mass the stretch of a bond to one of its atoms is too low, by up to about half where that atom is much the lighter. The layer is held still too, so the stretch of a heavy atom's bond to one of its light atoms can be several times too low. The layer's copies are spectators, and whatever the equation names is added to them. Every structure has that same count, which stay whole on the slab but are arranged anew, and its energy is taken against the layer alone, as its own search arranged it, which needn't be the lowest way. What is added can squeeze the spectators into the rest of a small cell, which can cost more than on a wide face at this coverage. Only a metal atom that is added, bare or in a complex, may bond to spectators, and not if one of its ligands is their like. Any other bond to one counts as another species, and so as another step. Whether such a layer would form, or last at a process's temperature, isn't tested here. Each reactant and product is at its lowest found, in a cell of its own with the whole layer. But SiCl4* was sought by landing the free molecule, so a lower form may lie behind a barrier. A path may pass through such a form, and the values still count from the given one.", "the_layer_alone_in_rev-vdW-DF2": {"copies_by_their_bonds": {"no bond to the slab": 3}}, "search": "The learned potential PET-MAD began 18 scans and 40 guesses with the bonds half made, tried tops in 80 further arrangements of the spectators, and refined the lowest. DFT tried 3 of its lowest paths, and a lower one may exist. Moves between sites, of the spectators too, are taken to be faster than the step.", "known_errors": ["Against 15 barriers of small molecules on Ru, Rh, Ir and NiAl, derived from measurements (three are those of functionals that match molecular beams, one of them RPBE), the mean absolute error was 0.41 eV (46% of the mean size) in rev-vdW-DF2, 0.50 (55%) in r²SCAN+rVV10, 0.35 (39%) in optB88-vdW and 0.16 (18%) in RPBE. On average rev-vdW-DF2 put the 7 from the gas 0.56 eV (77%) too low, the 5 splittings on the surface 0.29 eV (31%) too low and the 3 recombinations 0.28 eV (22%) too high. In rev-vdW-DF2, 29 differences between them of over 0.2 eV (0.87 on average) were 58% off, and 86% had the right sign. So rev-vdW-DF2 missed our pass mark (0.2 eV and 25%, with differences under 50% off and 85% right in sign). RPBE met it. Trends between faces are barely tested. No measured case had a halogen, a precursor or a large ligand, or was on Mo or a silicide.", "That check is of clean faces. Among spectators only two values were checked, water's binding among O on Ru and CO's barrier to burning among O on Rh (with 0.44 of a layer, against the measured 0.5), and the mean absolute error was 0.18 eV (20% of the mean size) in rev-vdW-DF2, 0.33 (37%) in r²SCAN+rVV10, 0.18 (21%) in optB88-vdW and 0.27 (30%) in RPBE. These are too few for a pass.", "A lower arrangement may exist. A fragment that is no step's reactant has seldom had such a start.", "Of 161 random states and tops on covered faces, a search twice as long from another seed found one lower by over 0.1 eV for 29 (18%), by 1.12 eV at most, and only a higher one for 25. It found one for 1 of the 2 that had none.", "In 14 random cases with no spin in the narrower cells, VASP's r²SCAN+rVV10 gave the saddles' heights over their two ends within 0.008 eV of this program's on average (1.0% of their mean size), and 0.04 eV at worst."], "outcome": "The top is a saddle that was converged on DFT's forces, with a negative curvature along its mode. DFT relaxations from its two sides gave the structures before and after it. Those could stop at 0.05 eV/Å, so either may be a shelf and no true minimum.", "top_above_the_reactants_eV": {"covered": {"rev-vdW-DF2": 0.53, "r²SCAN+rVV10": 0.65, "optB88-vdW": 0.57, "RPBE": 0.87, "range": "0.34 eV, 52% of their mean size (0.12 eV without RPBE)"}, "clean": {"rev-vdW-DF2": 0.61, "r²SCAN+rVV10": 0.75, "optB88-vdW": 0.66, "RPBE": 0.91}}, "top_above_the_free_molecule_eV": {"covered": {"rev-vdW-DF2": 0.02, "r²SCAN+rVV10": 0.17, "optB88-vdW": -0.12, "RPBE": 1.03, "range": "1.15 eV, 343% of their mean size (0.29 eV without RPBE)", "signs": "differ"}, "clean": {"rev-vdW-DF2": 0.22, "r²SCAN+rVV10": 0.36, "optB88-vdW": 0.17, "RPBE": 1.13}}, "rise_of_the_top_from_the_clean_face_eV": {"rev-vdW-DF2": -0.2, "r²SCAN+rVV10": -0.19, "optB88-vdW": -0.29, "RPBE": -0.09, "range": "0.20 eV, 104% of their mean size (0.10 eV without RPBE)", "signs": "agree"}, "rates": {"about": "By transition-state theory, at kT/h over the highest in free energy of the top and the two sides, with no tunnelling, diffusion or count of equivalent paths. Where two fragments meet, a constant is per site, and is to be multiplied by both coverages. The adsorbate's atoms vibrate harmonically on a rigid slab, with imaginary modes and those under 50 cm⁻¹ raised to that, which understates the entropy of what is loosely bound. They leave out the layer's own vibrations and the entropy of its arrangements. The products apart have no energy here, so no rise to them is counted.", "°C": [200, 300, 400], "forward": {"rev-vdW-DF2_zero_point_change_to_the_top_eV": -0.03, "rev-vdW-DF2_prefactor_over_the_top_at_300_°C_per_s": "2.1e+12", "log10_rate_constant_per_s": {"rev-vdW-DF2": [6.9, 7.9, 8.6], "r²SCAN+rVV10": [5.7, 6.9, 7.7], "optB88-vdW": [6.5, 7.5, 8.3], "RPBE": [3.3, 4.9, 6.1], "range": [3.6, 3.0, 2.5], "range_without_RPBE": [1.2, 1.0, 0.9]}}, "from_the_gas": {"about": "Of an ideal gas that is trapped at every collision, and then either leaves or takes this step, on 15 sites a nm². It assumes a free way to where the path begins, which may be a ready hole in the layer, so the real chance may be orders of magnitude lower.", "collisions_per_site_and_s_at_10_Pa": [6200.0, 5600.0, 5200.0], "log10_chance_per_collision_if_the_way_in_is_free": {"rev-vdW-DF2": [-3.9, -3.7, -3.5], "r²SCAN+rVV10": [-5.5, -5.0, -4.6], "optB88-vdW": [-2.4, -2.5, -2.5], "RPBE": [-14.7, -12.6, -11.1], "range": [12.3, 10.1, 8.6], "range_without_RPBE": [3.1, 2.5, 2.1]}}}, "in_rev-vdW-DF2": {"apart": {"SiCl4*": "it lies clear of the slab", "Cl*": "Cl to 1 Si and 1 Ti"}, "along_the_path": {"before": {"eV_against_the_top_on_the_structures_mesh": -0.49, "parting_Si2–Cl3_Å": 2.04, "bonded": "it lies clear of the slab"}, "top": {"eV_against_the_top_on_the_structures_mesh": 0.0, "parting_Si2–Cl3_Å": 2.15, "bonded": "Si to 1 Si; Cl to 1 Ti"}, "after": {"eV_against_the_top_on_the_structures_mesh": -0.9, "parting_Si2–Cl3_Å": 3.92, "bonded": "Si to 1 Si; Cl to 1 Si and 1 Ti"}}, "at_the_top": {"bonds_to_the_slab_Å": {"Si2–Si(s)": [2.89], "Cl3–Ti(s)": [2.86]}, "own_bonds_Å": {"Cl1–Si2": 2.09, "Si2–Cl3": 2.15, "Si2–Cl4": 2.09, "Si2–Cl5": 2.07}, "bader_charge_e": -0.33, "bader_charges_e": {"Cl1": -0.72, "Si2": 2.56, "Cl3": -0.73, "Cl4": -0.72, "Cl5": -0.73}, "work_function_eV": {"the_layer_alone": 4.35, "with_it": 4.69}, "wavenumbers_cm-1": "108i 25 33 41 57 73 116 131 147 200 213 297 456 492 534", "to_the_nearest_spectators_Å": ["Cl5–H(l) 3.08", "Cl1–H(l) 3.11", "Cl3–H(l) 3.33"], "structure_Å": "Cl1 0.00 0.00 2.92; Si2 1.27 1.66 2.82; Cl3 3.22 1.57 1.91; Cl4 1.96 1.68 4.78; Cl5 0.31 3.49 2.71; Si(s) 0.59 1.39 0.02; Ti(s) 2.96 1.92 -0.91; H(l) 1.35 6.38 3.08; H(l) 2.54 -1.65 3.61; H(l) 6.35 1.33 3.01"}}, "notes": ["Some of the clean face's values are from a cell of another width.", "In RPBE the reactant lies above the free molecule at this structure, so barriers and rates from that state mean little there."], "run_times": ["a search for a fragment's layers with the learned potential PET-MAD (192 atoms): 5,663 s on 16 vCPUs (AMD EPYC).", "anneals by molecular dynamics, and relaxations with a learned potential, and not DFT (132 atoms): 143 s on one shared H100.", "relaxations with a learned potential, and not DFT (132 atoms): 3 s on one shared H100.", "rev-vdW-DF2 relaxation of a slab in our DFT code, 4 runs (132 atoms): 192 to 464 s each on 16 vCPUs (AMD EPYC).", "rev-vdW-DF2 single point on a slab in our DFT code, with a search for lower electronic states, 3 runs (132 to 137 atoms): 32 to 344 s each on 16 vCPUs (AMD EPYC).", "a search for a fragment's poses with the learned potential PET-MAD (101 atoms): 699 s on 16 vCPUs (Intel Xeon).", "a search for a step's saddles with the learned potential PET-MAD, 2 runs (101 to 137 atoms): 1,214 to 3,046 s each on 16 vCPUs (AMD EPYC, Intel Xeon).", "a search for a fragment's poses among spectators with the learned potential PET-MAD (137 atoms): 668 s on 16 vCPUs (AMD EPYC).", "rev-vdW-DF2 search for a saddle and its ends in our DFT code, with the learned potential PET-MAD choosing the steps (137 atoms): 2,008 s on 16 vCPUs (Intel Xeon).", "r²SCAN+rVV10 single point on a slab in our DFT code, with a search for lower electronic states, 2 runs (132 to 137 atoms): 161 to 173 s each on 16 vCPUs (AMD EPYC, Intel Xeon).", "optB88-vdW single point on a slab in our DFT code, with a search for lower electronic states, 2 runs (132 to 137 atoms): 52 to 110 s each on 16 vCPUs (AMD EPYC, Intel Xeon).", "RPBE single point on a slab in our DFT code, with a search for lower electronic states, 2 runs (132 to 137 atoms): 23 to 50 s each on 16 vCPUs (AMD EPYC).", "rev-vdW-DF2 force constants of an adsorbate by finite differences in our DFT code (137 atoms): 1,070 s on 16 vCPUs (Intel Xeon)."]}